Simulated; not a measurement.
{"formula": "LiBaLaBr6", "space_group": "P-31c", "property": "refractive index and optical absorption", "method": {"name": "r²SCAN+rVV10 by independent particles, moved to HSE06's gap, without excitons, local fields, phonons or spin–orbit coupling", "program": "dft", "known_error": "In our tests on 54 crystals with direct gaps over 1.2 eV, it missed the refractive index measured below the gap by 3% on average, while Abbe numbers were about a quarter too high, and absorption near the edge was often only half the measured."}, "notes": ["r²SCAN+rVV10 misplaces the f levels of La, so the transitions from or to them are unreliable.", "The onsets rest on HSE06's gap, which is too narrow in such halides, and leave out excitons, which lower a real edge and so take back part of that error. In our tests on five, that gap lay from 1.5 eV under the measured edge of absorption to 0.3 above it.", "Coordinates of k are in the reciprocal axes of the conventional cell.", "The remaining notes are on the crystal's structure and ground state.", "The gap of a halide in r²SCAN+rVV10 is typically 25 to 35% too narrow, by our tests."], "caution": "Some of these results are doubtful; see the notes after them.", "values": {"refractive_index_at_long_wavelengths": 1.77, "electronic_permittivity": 3.13, "refractive_index_at_589_nm": 1.8, "refractive_index_at_589_nm_by_polarisation": {"across c": 1.81, "along c": 1.79}, "birefringence_at_long_wavelengths": 0.017, "birefringence_at_589_nm": 0.019, "abbe_number": 34, "onset_of_direct_absorption_at_1_per_μm_eV": 5.66, "onset_above_band_gap_eV": 0.09, "onset_of_direct_absorption_at_10_per_μm_eV": 5.76, "direct_absorption_at_589_nm_per_μm": 0, "efficiency_of_an_ideal_solar_cell_0.5_μm_thick_by_direct_absorption_percent": 0.0}, "structure": {"cell": {"a": 7.294, "c": 13.772}, "sites": [["Li", "2c", "1/3", "2/3", 0.25], ["Ba", "2b", 0, 0, 0], ["La", "2d", "2/3", "1/3", 0.25], ["Br", "12i", 0.0193, 0.3723, 0.1316]], "relaxed_in": "r²SCAN+rVV10", "starting_structure": "a calculated one from the Alexandria database"}, "ground_state": {"method": "r²SCAN+rVV10", "program": "dft", "energy_above_hull_meV_per_atom": 90, "magnetic_order": "none"}, "notes_on_the_results": {"notes": ["Every transition is moved up by 1.14 eV, which makes the least direct gap 5.62 eV, as in HSE06. The band gap in HSE06 is 5.58 eV, and without phonons nothing is absorbed between the two.", "The transition across r²SCAN+rVV10's least direct gap, at a point near k = (0.17, 0.11, 0), is forbidden or nearly so: its Kane energy 2|p|²/m is under 0.01 eV. The first transition at that point whose mean Kane energy is 1 eV or more lies 0.91 eV higher.", "The polarisations' onsets lie close together: their spread, from where one reaches 1 per μm to where all do, is 0.01 eV.", "Up to 13 eV, the mean ε₂, smoothed by 0.1 eV, has peaks of 3.9 at 6.7 eV, 4.7 at 7.7 eV and 4.7 at 8.7 eV.", "Spin–orbit coupling, which is left out, narrows the least direct gap by 0.09 eV, and may move the onsets by as much."]}, "run_times": {"this_property": ["HSE06 single point with band energies (18 atoms, 12 k-points, bands at 3 k-points): 32 s on 16 vCPUs (Intel Xeon).", "r²SCAN+rVV10 single point with independent-particle optics (18 atoms, 32 k-points, 208 bands, k·p interpolation between the k-points): 39 s on 4 vCPUs (AMD EPYC).", "r²SCAN+rVV10 single point with independent-particle optics (18 atoms, 32 k-points, 1 k-point for the optics, 85 empty bands): 23 s on 4 vCPUs (AMD EPYC).", "Together these used 13 vCPU-minutes."]}}